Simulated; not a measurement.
{"formula": "PdPt2In4", "space_group": "R-3m", "property": "orbital make-up of the electronic states", "method": {"name": "r²SCAN, with Löwdin's projections of the states", "program": "our DFT code", "known_error": "In our tests on 61 crystals, our DFT code and VASP agreed within 0.05 eV on a centre and 1 point on a share nine times in ten, but another choice of orbitals often changes a share by 10 to 60% of itself, and typically moves a centre by 0.1 eV, or by 0.3 for an early metal's d and 0.7 for a metal's p."}, "notes": ["Our DFT code projects the states on free atoms' orbitals, made orthogonal by Löwdin's method, and our own script averages over energy, so counts and shares are approximate.", "A shell's centre is the mean energy of the middle 80% of its filled states, over all its element's atoms, and its marks are the means around their 10% and 90% points. Its count includes its share of the bonds, so a formally empty shell has one too.", "Energies are from the Fermi level, and states are counted down to −12 eV, or −17 for In 5s and In 5p. A shell may have gaps between its marks, so its centre is a mean and needn't be a level. Weight in a distant band can pull a mark far out, and the centre too.", "Densities of states are of both spins, and are converged to about 5%, except beside narrow peaks and in dips. Those at the Fermi level are averaged over about 0.1 eV, so beside a steep edge they take in its tail.", "The rest of the states lies in shells that aren't named, such as most elements' outer s, or in no orbital, as between the atoms. Most metals' empty p shells aren't projected on, so their neighbours' counts and shares take in part of that weight.", "These states are calculated without spin–orbit coupling, which would split In 5p and Pt 5d."], "values": {"filled_shells": {"Pd 4d": {"electrons_per_atom": 9.3, "centre_eV": -2.87, "lower_mark_eV": -4.4, "upper_mark_eV": -1.7}, "Pt 5d": {"electrons_per_atom": 9.1, "centre_eV": -3.3, "lower_mark_eV": -4.8, "upper_mark_eV": -1.9}, "In 5s": {"electrons_per_atom": 1.2, "centre_eV": -5.52, "lower_mark_eV": -8.4, "upper_mark_eV": -1.1}, "In 5p": {"electrons_per_atom": 1.8, "centre_eV": -3.48, "lower_mark_eV": -7.3, "upper_mark_eV": -0.5}}, "states_at_the_fermi_level_per_eV_per_atom": 0.45, "mean_states_per_eV_per_atom_in_ranges_from_the_fermi_level": {"−1.5 to 0 eV": 0.42, "−0.3 to 0 eV": 0.43, "0 to 0.3 eV": 0.4, "0 to 1.5 eV": 0.34}, "shares_at_the_fermi_level_percent": {"In 5p": 58, "Pt 5d": 16, "In 5s": 13, "Pd 4d": 6, "the rest": 7}, "states_at_the_fermi_level_per_eV_per_atom_of_its_element": {"Pd 4d": 0.19, "Pt 5d": 0.25, "In 5s": 0.11, "In 5p": 0.46}}, "structure": {"cell": {"a": 4.22, "c": 28.801}, "sites": [["Pd", "3a", 0, 0, 0], ["Pt", "6c", 0, 0, 0.0963], ["In", "6c", 0, 0, 0.1974], ["In", "6c", 0, 0, 0.3817]], "relaxed_in": "r²SCAN", "starting_structure": "a calculated one from the Alexandria database"}, "ground_state": {"method": "r²SCAN", "program": "our DFT code", "energy_above_hull_meV_per_atom": 78, "magnetic_order": "none"}, "notes_on_the_results": {"notes": ["Within 1.5 eV of the Fermi level the density of states, per eV and atom and averaged over about 0.1 eV, is highest (0.55) at −1.10 eV. Within 1.5 eV of the Fermi level it is lowest (0.29) at +1.25 eV."]}, "run_times": {"this_property": ["Our DFT code, r²SCAN single point with density of states (7 atoms, 10×10×10 k-mesh, 18×18×18 k-mesh for the density of states): 27 s on 16 vCPUs (AMD EPYC)."]}}